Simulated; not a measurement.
{"formula": "MgMn2Te4", "space_group": "Fd-3m", "property": "magnetocrystalline anisotropy and orbital moments", "method": {"name": "r²SCAN with spin–orbit coupling, by second variation with a local stand-in for r²SCAN's exchange–correlation kernel in the spins' response", "program": "dft", "known_error": "We haven't tested its orbital moments against measurements."}, "notes": ["Orbital moments are means over a site's atoms, within atomic spheres, in second variation, and positive where parallel to the atom's spin.", "The finest k-mesh has 125 points, with 216 empty bands and a smearing of 0.1 eV.", "The remaining notes are on the crystal's structure and ground state.", "r²SCAN+rVV10 can give a metal moments that are too large, or that the real one lacks, and can choose the wrong order."], "caution": "The crystal's structure or ground state is in some doubt; see the notes after the results.", "values": {"anisotropy_constant_MJ_per_m3": null, "spin_magnetisation_T": 0.47, "orbital_moments_μB": {"spins along a": {"Mg": 0.002, "Mn": 0.035, "Te": 0.023}}}, "structure": {"origin_choice": 2, "cell": {"a": 11.702}, "sites": [["Mg", "8a", 0.125, 0.125, 0.125], ["Mn", "16d", 0.5, 0.5, 0.5], ["Te", "32e", 0.2607, 0.2607, 0.2607]], "relaxed_in": "r²SCAN+rVV10", "starting_structure": "a calculated one from the Open Quantum Materials Database"}, "ground_state": {"method": "r²SCAN+rVV10", "program": "dft", "energy_above_hull_meV_per_atom": 67, "magnetic_order": "ferromagnetic"}, "notes_on_the_results": {"notes": ["Spin–orbit coupling is added to the collinear state by second variation. In r²SCAN the spin moments within atomic spheres are Mg 0.04, Mn 4.14, Te −0.12 μB.", "The crystal and its order are cubic, so to second order in the coupling no direction is favoured. The fourth-order constant that is left isn't calculated. In a metal it is usually some hundredths of a MJ/m³, but can be much more where an atom has a large orbital moment.", "The remaining notes are on the crystal's structure and ground state.", "The Mn ions lie on a symmetry axis and, by a rough count from the net moment, may have their d level partly filled, and no run started from a Jahn–Teller distortion that alternates from ion to ion. So r²SCAN+rVV10 could have missed a gap that needs such a distortion, or an order of the orbitals or charges."]}, "run_times": {"this_property": ["r²SCAN single point with force-theorem magnetic anisotropy (14 atoms, 5×5×5 k-mesh, spin-polarised): 35 s on 16 vCPUs (AMD EPYC)."]}}